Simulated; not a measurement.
{"formula": "SrBiBSe4", "space_group": "C2/m", "property": "one free layer's structure and bands, and the energy to peel it off the crystal", "method": {"name": "r²SCAN+rVV10, with HSE06 for the gap that is marked so", "program": "dft", "known_error": "In our tests its exfoliation energies lay within the wide scatter of measurements for three crystals and 35% under the one measurement for a fourth, the gaps of 11 monolayers were on average a fifth narrower than tunnelling spectra give on a substrate (which itself narrows them), and the ionisation energies of three dichalcogenides were within 0.15 eV of the usual values on a substrate, so that with the narrow gaps their affinities came out 0.4 to 0.6 eV too large, while wide-gap BN's ionisation energy was 1.5 eV too small. Those tests were all without HSE06."}, "notes": ["Energies are for each Å² that the layer has in the crystal.", "Here k is in the reciprocal vectors of the layer's cell.", "The layer's other figures leave out spin–orbit coupling.", "The shortest contact between the crystal's layers is B–B.", "The layer was relaxed with about 14 Å of vacuum between its images, keeping its symmetry, and wasn't tested for distortions or unstable vibrations. Its cell is converged to about 0.3% by its stress, with any steps made between relaxations in fixed cells.", "The space group and the ground state are the bulk crystal's, as are the sizes of the errors in the later notes, though their warnings about the method hold for the layer too.", "The remaining notes are on the crystal's structure and ground state.", "Without spin–orbit coupling, the gap in r²SCAN+rVV10 of a compound of Pb, Bi or Po can be far wider than the real one, as it is in PbTe and Bi₂Te₃.", "With spin–orbit coupling a gap in r²SCAN+rVV10 is usually too narrow, so it needn't be nearer the real one than the gap without."], "caution": "Some of these results are doubtful; see the notes after them.", "structure": {"free_layer": {"layer_group_in_its_standard_setting": "c2/m11", "cell": {"a": 6.55, "b": 7.82, "gamma": 114.76}, "columns": ["element", "x", "y", "height_Å"], "atoms": [["Sr", 0.8386, 0.6772, -0.949], ["Sr", 0.1614, 0.3228, 0.949], ["Bi", 0.5835, 0.167, -2.187], ["Bi", 0.4165, 0.833, 2.187], ["B", 0.1634, 0.3268, -2.729], ["B", 0.8366, 0.6732, 2.729], ["Se", 0.4752, 0.4447, -3.264], ["Se", 0.9695, 0.4447, -3.264], ["Se", 0.0458, 0.0916, -1.75], ["Se", 0.3563, 0.7127, -0.325], ["Se", 0.6437, 0.2873, 0.325], ["Se", 0.9542, 0.9084, 1.75], ["Se", 0.0305, 0.5553, 3.264], ["Se", 0.5248, 0.5553, 3.264]], "relaxed_in": "r²SCAN+rVV10"}, "bulk_crystal": {"cell": {"a": 14.789, "b": 6.506, "c": 7.925, "beta": 102.87}, "sites": [["Sr", "4i", 0.1856, 0, 0.1725], ["Bi", "4i", 0.4595, 0, 0.2438], ["B", "4i", 0.1053, 0, 0.6549], ["Se", "4i", 0.03, 0, 0.8238], ["Se", "4i", 0.3375, 0, 0.9397], ["Se", "8j", 0.1428, 0.2561, 0.5686]], "relaxed_in": "r²SCAN+rVV10", "starting_structure": "a calculated one from the Open Quantum Materials Database"}}, "values": {"exfoliation_energy_meV_per_Å2": 22.8, "exfoliation_energy_meV_per_atom": 78, "exfoliation_energy_without_relaxing_the_layer_meV_per_Å2": 31.9, "exfoliation_energy_from_a_better_stacking_meV_per_Å2": 23.6, "layer_band_gap_eV": 2.22, "layer_gap_is_direct": false, "layer_least_direct_gap_eV": 2.42, "layer_valence_top_at": "Γ", "layer_conduction_bottom_at": "a point near k = (0.5, −0.25)", "layer_band_gap_hse06_eV": 2.61, "layer_band_gap_with_spin_orbit_eV": 1.98, "layer_ionisation_energy_eV": 5.96, "layer_electron_affinity_eV": 3.75, "layer_magnetic_order": "none", "layer_thickness_between_outermost_nuclei_Å": 6.53, "layer_strain_when_freed_percent": {"least": -4.0, "greatest": 0.7}, "layer_spacing_in_the_crystal_Å": 7.73, "shortest_contact_between_layers_Å": 3.51}, "ground_state": {"method": "r²SCAN+rVV10", "program": "dft", "energy_above_hull_meV_per_atom": 61, "magnetic_order": "none"}, "notes_on_the_results": {"notes": ["By an estimate from runs of rigid layers, the crystal would gain 0.8 meV/Å² by sliding its layers to another stacking.", "Where the edges lie is less sure than the gap, since other valleys may come close.", "In HSE06, by the DFT code, at the same positions and without spin–orbit coupling, the layer's gap is 2.61 eV, indirect by 0.24 eV. The crystal's gap in HSE06 is 1.72 eV.", "In the DFT code's r²SCAN+rVV10, the layer's gap is 1.98 eV with spin–orbit coupling and 2.22 eV without."]}, "run_times": {"this_property": ["r²SCAN+rVV10 single point, 8 runs (14 atoms): from 14 s (9 k-points, cell with vacuum) to 24 s (16 k-points, cell with vacuum) on 4 vCPUs (AMD EPYC), summing to 2.6 min.", "r²SCAN+rVV10 single point, 93 runs (14 atoms, 4×4×4 k-mesh): 6 to 22 s each on 16 vCPUs, summing to 18 min.", "r²SCAN+rVV10 relaxation in a fixed cell, 5 runs (14 atoms, 16 k-points, cell with vacuum): from 16 s (5 steps) to 18 s (9 steps) on 16 vCPUs (AMD EPYC), summing to 82 s.", "r²SCAN+rVV10 single point with band energies, 4 runs (14 atoms): from 14 s (16 k-points, bands at 38 k-points, cell with vacuum) to 27 s (16 k-points, bands at 43 k-points, cell with vacuum) on 16 vCPUs (AMD EPYC), summing to 77 s.", "HSE06 single point with band energies (14 atoms, 9 k-points, bands at 5 k-points, cell with vacuum): 27 s on 32 vCPUs (AMD EPYC).", "HSE06 single point with band energies (14 atoms, 48 k-points, bands at 3 k-points): 34 s on 16 vCPUs (AMD EPYC).", "r²SCAN+rVV10+SOC single point with band energies, 2 runs (14 atoms, 9 k-points, cell with vacuum): 21 s (bands at 10 k-points) and 22 s (with a search for the band edges over many further k-points) on 16 vCPUs (AMD EPYC).", "Together these used 6.4 vCPU-hours."]}}